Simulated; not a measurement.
{"formula": "ZnCo3O7", "space_group": "R-3", "property": "relaxed structure and formation energy", "method": {"name": "r²SCAN+U (U = 2.3 eV on Co)", "program": "dft", "known_error": "On oxides and halides with a U in our tests, it missed measured formation enthalpies by 0.03 eV per atom and volumes by 1% on average. Its competing phases and elements may have used any of our builds. Put on one zero, their energies agreed within 0.13 meV per atom in nine of ten, but about one magnetic run in fifty ended in another state."}, "notes": ["A learned potential took the relaxation's first steps, and DFT finished it. No distortion of lower symmetry was looked for, except any that an order of spins or orbitals brings, so the crystal may be unstable against one.", "The hull is built from a list of measured and predicted phases of these elements, in the same method. Most of those were relaxed by a learned potential and then loosely by DFT, which in a few left the potential's cell as it was.", "The energies of the metals with a U, and of O₂, F₂ and Cl₂, each have a shift that is fitted to measured formation enthalpies.", "A label such as O1 counts that element's sites, in the structure's order.", "The formation energy is relative to hcp Zn, Co's fitted energy and O₂'s fitted energy.", "Our list of phases has no other structure of this formula, so none was compared.", "In our tests on oxides, the gap in r²SCAN with a U missed measured ones by 0.5 eV on average, and was about as often too wide as too narrow.", "r²SCAN+U can choose the wrong magnetic order, or give one to a crystal that really has none."], "caution": "Some of these results are doubtful; see the notes after them.", "values": {"formation_energy_eV_per_atom": -1.026, "energy_above_hull_meV_per_atom": 168, "band_gap_eV": 1.36, "gap_is_direct": true, "least_direct_gap_eV": 1.36, "density_g_per_cm3": 5.27, "volume_Å3_per_atom": 10.15, "magnetic_order": "antiferromagnetic", "kind_of_order_is_decided_in_this_method": true, "net_moment_μB_per_formula_unit": 0.0, "dimensions_of_bonding": 3, "is_polar": false, "nearest_neighbours_Å": {"Co–O": 1.82, "Zn–O": 1.94}, "neighbours": {"Zn": "4 O (3 at 1.94 and 1 at 1.95 Å) [ZnO₄ tetrahedron, angles 104 to 114°]", "Co": "6 O at 1.82 to 1.91 Å [CoO₆ octahedron, angles 82 to 100°]", "O1": "3 Co at 1.91 Å and 1 Zn at 1.95 Å", "O2": "3 Co (1 at 1.86, 1 at 1.87 and 1 at 1.89 Å)", "O3": "2 Co at 1.82 and 1.85 Å and 1 Zn at 1.94 Å"}, "shortest_distances_of_other_pairs_Å": {"Co–Co": 2.78, "Zn–Co": 3.3, "Zn–Zn": 3.62}, "lowest_mixture_of_other_formulas": [{"formula": "ZnCo2O4", "space_group": "Fd-3m", "share_of_atoms": 0.424, "formation_energy_eV_per_atom": -1.439, "structure_is_from": "the Materials Project"}, {"formula": "ZnCo5O8", "space_group": "F-43m", "share_of_atoms": 0.424, "formation_energy_eV_per_atom": -1.374, "structure_is_by_analogy": true}, {"formula": "O2", "share_of_atoms": 0.151}], "energy_above_that_mixture_meV_per_atom": 168}, "structure": {"cell": {"a": 7.416, "c": 14.065}, "sites": [["Zn", "6c", 0, 0, 0.1285], ["Co", "18f", 0.0469, 0.242, 0.664], ["O", "6c", 0, 0, 0.2673], ["O", "18f", 0.0493, 0.2398, 0.4009], ["O", "18f", 0.0554, 0.2615, 0.9288]], "relaxed_in": "r²SCAN+U (U = 2.3 eV on Co)", "before_relaxation": {"source": "a guess, made by putting other elements into another crystal's structure, and relaxing or resizing it with learned potentials", "space_group": "R-3", "cell": {"a": 7.402, "c": 14.079}, "sites": [["Zn", "6c", 0, 0, 0.1305], ["Co", "18f", 0.0465, 0.2424, 0.6635], ["O", "6c", 0, 0, 0.2677], ["O", "18f", 0.0474, 0.2389, 0.4008], ["O", "18f", 0.0562, 0.2612, 0.9295]]}}, "notes_on_the_results": {"notes": ["Through its 4 O, Zn shares corners with 9 Co. Through its 6 O, Co shares edges with 5 Co, and corners with 3 Zn.", "The relaxed crystal is itself among the listed phases, one built by analogy with a form of ZnMn₃O₇.", "In its magnetic order, a distortion strains the crystal by up to 0.3% and shifts atoms by up to 0.02 Å, which is averaged out in the structure that is given.", "Occupations of the d shells' natural orbitals, out of 1 for each spin, with U = 2.3 eV on Co: Co, majority 0.99 × 3, 0.53, 0.52 and minority 0.99 × 2, 0.47, 0.37, 0.22.", "The electrons with a U may settle in several states, and this is the lowest that a search found in this cell.", "The band gap is direct, at the zone-boundary point k = (0.5, 0, 0.5). Here k is in the reciprocal axes of the conventional cell."]}, "run_times": {"relaxation_and_ground_state": ["The learned potential PET-OMat, first guess at the structure, which DFT may not use (22 atoms): 16 s on 4 vCPUs (AMD EPYC).", "r²SCAN+U single point, 13 runs (22 atoms): from 8 s (50 k-points, light settings) to 34 s (50 k-points, spin-polarised) on 4 vCPUs (AMD EPYC), summing to 5.2 min.", "r²SCAN+U single point, 22 runs (spin-polarised): from 8 s (44 atoms, 25 k-points, light settings) to 75 s (22 atoms, 175 k-points) on 16 vCPUs (AMD EPYC), summing to 10 min.", "r²SCAN+U search for the lowest filling of the orbitals, 3 runs (22 atoms, spin-polarised, light settings): from 48 s (12 k-points) to 6.7 min (16 k-points) on 4 vCPUs (AMD EPYC), summing to 13 min.", "r²SCAN+U relaxation, 4 runs (22 atoms, spin-polarised): from 18 s (50 k-points, 6 steps) to 2.0 min (175 k-points, 5 steps) on 16 vCPUs (AMD EPYC), summing to 3.5 min.", "r²SCAN+U single point with band energies, 3 runs (22 atoms, 175 k-points, spin-polarised): from 55 s (bands at 47 k-points) to 92 s (bands at 177 k-points) on 16 vCPUs (AMD EPYC), summing to 3.5 min.", "Together these used 5.8 vCPU-hours."]}}